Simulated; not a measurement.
{"formula": "BaInBrCl2", "space_group": "P2_1/m", "property": "band gap", "method": {"name": "HSE06, without phonons or spin–orbit coupling, but for the values that name the coupling", "program": "dft"}, "notes": ["HSE06's band edges were sought on its k-mesh, at points where the ground state's bands lie at or near their edges, and where its own levels pointed to a narrower gap. So a place that symmetry doesn't fix is usually taken from those bands, and is only rough.", "Coordinates of k are in the reciprocal axes of the conventional cell."], "caution": "The crystal's structure or ground state is in some doubt; see the notes after the results.", "values": {"band_gap_eV": 4.01, "gap_type": "indirect, but nearly direct", "valence_top_at": "near k = (0.5, 0.43, −0.5)", "conduction_bottom_at": "near k = (0.5, 0.33, −0.49)", "least_direct_gap_eV": 4.03, "least_direct_gap_at": "near k = (0.5, 0.36, −0.5)", "band_gap_with_spin_orbit_eV": 3.97}, "structure": {"cell": {"a": 6.898, "b": 5.253, "c": 9.221, "beta": 93.41}, "sites": [["Ba", "2e", 0.2849, 0.25, 0.3958], ["In", "2e", 0.7165, 0.25, 0.0455], ["Br", "2e", 0.8201, 0.25, 0.4011], ["Cl", "2e", 0.1439, 0.25, 0.0759], ["Cl", "2e", 0.5295, 0.25, 0.7083]], "relaxed_in": "r²SCAN+rVV10", "starting_structure": "a calculated one from the Alexandria database"}, "ground_state": {"method": "r²SCAN+rVV10", "program": "dft", "energy_above_hull_meV_per_atom": 109, "band_gap_eV": 3.53, "magnetic_order": "none"}, "notes_on_the_results": {"notes": ["At their nearest, the two edges' k-points lie 0.12 Å⁻¹ apart.", "The gap with spin–orbit coupling is HSE06's, less the 0.04 eV that the coupling takes from the gap in r²SCAN on this structure.", "The remaining notes are on the crystal's structure and ground state.", "The crystal's relaxation moved far from the starting structure."], "on_the_method": {"known_error": "In our tests on ten ionic halides to which it gave 4 to 6 eV, HSE06 was 1.1 to 2.6 eV narrower than the measured band gap."}}, "run_times": {"this_property": ["HSE06 single point with band energies (10 atoms, 18 k-points, bands at 11 k-points): 18 s on 16 vCPUs (Intel Xeon).", "r²SCAN single point, 2 runs (10 atoms): 5 s (32 k-points) and 9 s (120 k-points) on 4 vCPUs (AMD EPYC).", "r²SCAN single point with band energies, 2 runs (10 atoms, 32 k-points): 5 s (bands at 84 k-points) and 15 s (bands at 74 k-points) on 16 vCPUs.", "r²SCAN single point with band energies (10 atoms, 32 k-points, bands at 27 k-points): 7 s on 4 vCPUs (AMD EPYC).", "r²SCAN+SOC single point with band energies (10 atoms, 32 k-points, with a search for the band edges over many further k-points): 7 s on 16 vCPUs (AMD EPYC).", "Together these used 13 vCPU-minutes.", "Of these, the runs added for a study of the band edges with spin–orbit coupling (methods run: r²SCAN, r²SCAN+SOC) used 8.6 vCPU-minutes.", "A calculation may also rest on runs that weren't added for it."]}}